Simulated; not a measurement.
{"property": "core-level binding energies and their shifts (XPS)", "surface": "bare GaAs(110)", "species": "SiH2Cl2 (dichlorosilane), after a reaction on the surface. It is split into ClH2Si (bonded to the surface's As) and Cl (bonded to the surface's Ga). Within the adsorbate 1 Si–Cl bond opened.", "structure_from": "r²SCAN+rVV10 in our DFT code relaxed it, after a search with a learned potential. That search was for the whole adsorbate and met this product on the way, so other products may lie lower, and the barrier to it wasn't calculated. In that functional it lies at -1.13 eV from the clean slab and the free adsorbate.", "series": ["Core levels of the products of the adsorption of the chlorosilanes on bare GaAs(110), changing the number of Cl", "Core levels of the products of the adsorption of the disubstituted silanes, SiH2X2, on bare GaAs(110), changing the group X", "Core levels of the products of the adsorption of SiH2Cl2 on the bare (110) faces of zinc-blende semiconductors, changing the compound"], "slab": "The slab was cut from the bulk crystal, with 5 atomic layers and a bare, relaxed back. The lowest 2 are held. Here its cell has 30 Ga, 30 As, Si, 2 H and 2 Cl in all, on 1.35 nm², which makes 0.74 of the added species per nm².", "definition": "A binding energy is the energy that takes one electron out of that atom's core shell, with the other electrons relaxed and the nuclei held, as in the main line of an X-ray photoelectron spectrum (XPS). It counts from the clean face's vacuum level, with the substrate's own lines held where they are on the clean face, as spectra are aligned in practice. A measured spectrum counts from the sample's Fermi level, and so lies several eV lower, so it's the distances between the lines here, the substrate's included, that compare with one. A shift is this line less the other, so that a positive one is a higher binding energy. Its initial-state part is the change in the depth of the shell's Kohn–Sham level without a hole, and its final-state part is the rest, which is negative where the hole is better screened. Satellites, multiplets and vibrations are left out.", "method": "Plane-wave PAW DFT in VASP 6.6.1, in r²SCAN, HSE06 and PBEsol, all on that one structure, with a cutoff of 450 eV, real-space projectors, Gaussian smearing of 0.05 eV, a shifted 2×2 mesh, and the Coulomb kernel cut off across the vacuum. The PAW files are Ga_d, As_GW, Si_GW, H and Cl_GW. Each energy is the difference of two self-consistent total energies, with and without the hole (ΔSCF). The hole is spherical and has no spin, and the rest of the core is frozen. The runs have no spin. The electron leaves the slab. Our own classical correction turns the thin slab, with a hole in every cell, into a thick solid with one hole. It treats the hole as a charge in a layered dielectric (after Komsa and Pasquarello, Phys. Rev. Lett. 110, 095505, 2013), whose permittivity is the slab's own answer to a field in r²SCAN. With a hole the bands' fillings are held, with few or no empty bands, so VASP's warnings of too few bands and of their order are expected. The energy is minimised until a step gains under 3 meV, or for at most 16 steps (twice, if those still gain over 30), in PBEsol from the ground state's orbitals, and then in each other functional from the last one's. That aims at the state which grows out of the ground state, though where the hole pulls an empty level down, electrons can drift into it. HSE06 took one point of that mesh, plus r²SCAN's change from there to the whole mesh. Charges are Bader's, from critic2, and count the hole's own. They're only a rough guide to a shift, since a hole makes its atom's basin swell, and the border between two atoms of one element moves easily. So a species' gain of Bader electrons overstates what the hole draws from the slab, most of all where its atom is bonded to the surface. A bond here is a distance within about 0.4 Å of the sum of two covalent radii. For H that is 0.3 Å, so a line's fragment may be named without an H that bridges to the surface.", "scale": "The calculation gives only differences, so each functional is made to match one measured line of each element, which no shift depends on: Si 2p3/2 at 107.1 eV in SiH4 gas (our estimate from the 107.3 eV that Ozaki et al., 2016 give for Si 2p, which we take for the doublet's centre); Cl 2p3/2 at 207.39 eV in HCl gas (as given by Beach, 1985); Ga 2p3/2 at 1116.4 eV from the Fermi level in gallium (as given by the X-Ray Data Booklet), with HSE06 made to match r²SCAN on GaMe3 gas instead; As 3d5/2 at 41.7 eV from the Fermi level in arsenic (as given by the X-Ray Data Booklet), with HSE06 made to match r²SCAN on AsH3 gas instead. ", "known_errors": "Our lab check was on bare and ended faces of Si, Ge, diamond and SiC, small organic molecules on Si and Ge, and bare III–V faces. r²SCAN missed 31 measured shifts between two lines of one element in one sample by 0.12 eV on average, or 25% of their mean size (HSE06 by 0.12 eV and PBEsol by 0.14 eV), and by 0.6 at most, and had the right sign in 24 of the 25 of 0.2 eV or more. It missed 6 distances between lines of unlike elements by 0.17 eV on average, or 0.06% (HSE06 by 0.16 eV and PBEsol by 0.24 eV), and by 0.3 at most. In a change of those from one species or surface to another it missed by 0.23 eV, or 25% of the changes' mean size. That met our own marks. It had no case like this one, with such a species on this sort of substrate, so these values' errors may be larger. The scale of Ga and As is set in a metallic crystal, and carries over to other materials less well. On such scales r²SCAN's binding energies of gases were off from measurements by -0.1 to +0.1 eV for Sn, -1.2 to -0.3 eV for Ti, -1.1 to -0.3 eV for Cr, +0.3 to +0.4 eV for Fe and +0.2 to +0.9 eV for Co (at most 0.3%), and no other element was tested. A distance between such a line and another element's has that error too, and shifts between like compounds should be surer. On the molecules by which we chose the PAW files, r²SCAN's shifts differed on average from those of all-electron PySCF, whose whole core relaxes, by 0.18 eV for Si (7%; 6 molecules; 0.11 eV in the final-state part alone), 0.09 eV for Cl (3%; 7 molecules; 0.03 eV in the final-state part alone), 0.04 eV for Ga (2%; 4 molecules; 0.29 eV in the final-state part alone) and 0.07 eV for As (3%; 3 molecules; 0.03 eV in the final-state part alone). In tests on a few insulators and semiconductors, a line moved by 0.03 eV on average and 0.16 at most with the holes twice as far apart, at the same coverage (21 holes, in PBEsol); by 0.03 eV on average and 0.10 at most with a thicker slab (9 holes, in PBEsol); by 0.01 eV on average and 0.08 at most with a finer k-mesh (15 holes, in PBEsol); by 0.03 eV on average and 0.13 at most with a cutoff of 600 eV and exact projectors (9 holes, in r²SCAN). Between our thin slabs of one compound, the distance of the substrate's own lines from each other varies by up to about 0.4 eV (0.7 in SrTiO₃). No shift of a surface species from a free molecule was checked against measurements, and such a one also has the error of the face's vacuum level. The lines are for this coverage, and include the field of the species in the other cells. In three PBEsol tests outside metals, a quarter of the coverage moved a line by 0.14 to 0.37 eV, or 14 to 27% of the species' change to the vacuum level. A line also depends on its structure: bonds 0.02 Å shorter moved one molecule's Hf 4f by 0.22 eV.", "substrate": {"about": "Its own lines are of a hole on one atom near the clean slab's middle, which is only 4 Å under its outermost atoms, moved by their initial-state shifts to the mean of that element's atoms there.", "binding_energy_eV": {"Ga 2p3/2": {"r²SCAN": 1121.82, "HSE06": 1121.84, "PBEsol": 1121.66}, "As 3d5/2": {"r²SCAN": 45.7, "HSE06": 45.74, "PBEsol": 45.76}}, "electronic_permittivity_in_the_slab's_middle_in_r²SCAN": 11.6, "change_of_the_vacuum_level_from_the_clean_face's_in_r²SCAN_eV": 0.13}, "lines": [{"line": "Si 2p3/2", "atom": "Si1", "which_is": "Si in ClH2Si, bonded to 2 H and Cl, and to As of the surface", "atoms_like_it_with_itself": 1, "bond_lengths_ang": {"H": [1.48, 1.49], "Cl": [2.08], "surface As": [2.33]}, "height_over_the_clean_face's_outermost_heavy_atom_ang": 1.4, "binding_energy_eV": {"r²SCAN": 106.41, "HSE06": 106.45, "PBEsol": 106.26}, "shifts": [{"from": "free SiH2Cl2's Si bonded to 2 H and 2 Cl", "eV": {"r²SCAN": -2.43, "HSE06": -2.44, "PBEsol": -2.48}, "initial-state_part_in_r²SCAN_eV": -0.02, "final-state_part_in_r²SCAN_eV": -2.41}], "in_r²SCAN": {"bader_charge_without_and_with_the_hole_e": [2.38, 1.28], "species'_gain_of_bader_electrons_with_the_hole": 0.94, "correction_for_the_hole's_images_already_included_eV": 2.27}}, {"line": "Cl 2p3/2", "atom": "Cl2", "which_is": "Cl, bonded to Ga of the surface", "atoms_like_it_with_itself": 1, "bond_lengths_ang": {"surface Ga": [2.19]}, "height_over_the_clean_face's_outermost_heavy_atom_ang": 1.6, "binding_energy_eV": {"r²SCAN": 202.89, "HSE06": 202.84, "PBEsol": 202.92}, "shifts": [{"from": "free SiH2Cl2's Cl bonded to Si", "eV": {"r²SCAN": -3.56, "HSE06": -3.59, "PBEsol": -3.54}, "initial-state_part_in_r²SCAN_eV": -1.23, "final-state_part_in_r²SCAN_eV": -2.33}], "in_r²SCAN": {"bader_charge_without_and_with_the_hole_e": [-0.62, 0.06], "species'_gain_of_bader_electrons_with_the_hole": 0.26, "correction_for_the_hole's_images_already_included_eV": 2.3}}, {"line": "Cl 2p3/2", "atom": "Cl3", "which_is": "Cl in ClH2Si, bonded to Si", "atoms_like_it_with_itself": 1, "bond_lengths_ang": {"Si": [2.08]}, "height_over_the_clean_face's_outermost_heavy_atom_ang": 1.6, "binding_energy_eV": {"r²SCAN": 204.86, "HSE06": 204.82, "PBEsol": 204.78}, "shifts": [{"from": "free SiH2Cl2's Cl bonded to Si", "eV": {"r²SCAN": -1.59, "HSE06": -1.62, "PBEsol": -1.68}, "initial-state_part_in_r²SCAN_eV": 0.55, "final-state_part_in_r²SCAN_eV": -2.14}], "in_r²SCAN": {"bader_charge_without_and_with_the_hole_e": [-0.75, -0.03], "species'_gain_of_bader_electrons_with_the_hole": 0.45, "correction_for_the_hole's_images_already_included_eV": 2.34}}, {"line": "Ga 2p3/2", "atom": "Ga4", "which_is": "surface Ga bonded to 3 As, and to Cl of the species", "atoms_like_it_with_itself": 1, "bond_lengths_ang": {"As": [2.43, 2.45, 2.55], "species Cl": [2.19]}, "height_over_the_clean_face's_outermost_heavy_atom_ang": -0.2, "binding_energy_eV": {"r²SCAN": 1121.98, "HSE06": 1122.01, "PBEsol": 1121.81}, "shifts": [{"from": "the substrate's own line", "eV": {"r²SCAN": 0.17, "HSE06": 0.17, "PBEsol": 0.16}, "initial-state_part_in_r²SCAN_eV": -0.21, "final-state_part_in_r²SCAN_eV": 0.38}], "in_r²SCAN": {"bader_charge_without_and_with_the_hole_e": [0.95, 0.95], "correction_for_the_hole's_images_already_included_eV": 2.12}}, {"line": "As 3d5/2", "atom": "As5", "which_is": "surface As bonded to 3 Ga, and to Si of the species", "atoms_like_it_with_itself": 1, "bond_lengths_ang": {"Ga": [2.45, 2.47, 2.55], "species Si": [2.33]}, "height_over_the_clean_face's_outermost_heavy_atom_ang": -0.4, "binding_energy_eV": {"r²SCAN": 46.22, "HSE06": 46.27, "PBEsol": 46.24}, "shifts": [{"from": "the substrate's own line", "eV": {"r²SCAN": 0.52, "HSE06": 0.54, "PBEsol": 0.47}, "initial-state_part_in_r²SCAN_eV": 0.26, "final-state_part_in_r²SCAN_eV": 0.26}], "in_r²SCAN": {"bader_charge_without_and_with_the_hole_e": [-0.91, -0.95], "correction_for_the_hole's_images_already_included_eV": 2.12}}], "agreement_of_the_functionals": {"shifts_whose_sign_they_agree_on": 5, "shifts_whose_sign_they_disagree_on": 0, "their_mean_span": "0.05 eV, or 3% of the shifts' mean size"}, "clean_face's_top_atoms'_binding_energies_in_r²SCAN_eV": ["As bonded to 3 Ga, 0.0 Å deep: 45.49", "Ga bonded to 3 As, 0.7 Å deep: 1122.11"], "structure": {"about": "In Å, with z along the outward normal. The atoms with lines are numbered, and the rest of the species and the slab's nearest atoms follow.", "cell_ang": [[11.98, 0.0, 0.0], [0.0, 11.295, 0.0], [0.0, 0.0, 22.0]], "atoms": ["Si1 0.00 0.00 0.00", "Cl2 2.17 -4.04 0.22", "Cl3 1.76 1.09 0.23", "Ga4 2.43 -2.86 -1.61", "As5 0.25 -1.54 -1.73", "H -0.26 -0.64 1.31", "H -1.06 0.99 -0.32", "As 4.25 -1.27 -1.34", "As 2.23 -4.31 -3.57", "Ga -1.94 -2.57 -2.06", "Ga 0.23 -0.04 -3.69", "Ga -1.78 3.14 -2.05", "Ga 2.18 3.08 -1.96", "As -1.79 1.31 -3.63"]}, "run_times": ["the ground state of a slab in VASP, in PBEsol and then r²SCAN, with its answer to a field (65 atoms): 961 s on 16 vCPUs (AMD EPYC).", "the ground state of a slab in VASP, in PBEsol and then r²SCAN and then HSE06 (65 atoms): 940 s on 16 vCPUs (AMD EPYC).", "a core hole of a slab in VASP, in PBEsol and then r²SCAN, 5 runs (65 atoms): 317 to 538 s each on 16 vCPUs (AMD EPYC, Intel Xeon).", "a core hole of a slab in VASP, in PBEsol and then r²SCAN and then HSE06, 5 runs (65 atoms): 589 to 1,195 s each on 16 vCPUs (AMD EPYC, Intel Xeon)."]}